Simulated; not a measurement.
{"formula": "Cs3Ho3PuS8", "space_group": "R-3m", "property": "relaxed structure and formation energy", "method": {"name": "r²SCAN+rVV10", "program": "our DFT code", "known_error": "On compounds of Pa to Cm in our tests, with or without rVV10, it missed over 50 measured formation enthalpies by 0.07 to 0.08 eV per atom and 147 volumes by 2.2% on average."}, "notes": ["A learned potential took the relaxation's first steps, and DFT finished it. No distortion of lower symmetry was looked for, except any that an order of spins or orbitals brings, so the crystal may be unstable against one.", "The values with spin–orbit coupling rest on a further run, with no atom moved and the spins started along c. All the others leave it out.", "The hull is built from a list of measured and predicted phases of these elements, in the same method. Most of those were relaxed by a learned potential and then loosely by DFT, which in a few left the potential's cell as it was.", "The density takes Pu's mass number as 244.", "A label such as S1 counts that element's sites, in the structure's order.", "Our list of phases has no other structure of this formula, so none was compared.", "Ho is calculated as trivalent, with its 4f electrons held in the core, so their moment and levels are left out. Its PAW file is pslibrary's, regenerated with an added f projector that was set by agreement with VASP.", "Holding 4f in the core leaves false steps in formation energy from one lanthanide to the next. The energy above the hull mostly cancels these steps. A frozen 4f shell overstates the lanthanides' contraction. In our r²SCAN tests against measured cells, insulators' volumes were typically 2% too large with Pr or Nd and 1 to 2% too small with Dy to Tm, against 0.5% too large with Y, La or Lu.", "A partly filled 5f shell has several states in r²SCAN, and a calculation can end in one that is up to 0.1 eV per atom above the lowest, with another gap and another ranking of the magnetic orders.", "The moments on plutonium are the spins alone, without the orbital moment, which opposes the spin and is usually as large or larger. The real moments on plutonium, and their order, may be quite different, or they may vanish. With five 5f electrons plutonium's real moment is about 1 μB at most, and with six it is zero, so a larger spin here doesn't mean a larger real moment.", "Plutonium has no stable isotope, so this crystal is radioactive.", "The formation energy isn't corrected for spin–orbit coupling.", "Its values with spin–orbit coupling are our DFT code's without it, plus the changes that VASP finds in r²SCAN, since our DFT code can't add it with our PAW files that hold 4f electrons in the core.", "r²SCAN+rVV10 can choose the wrong magnetic order, or give one to a crystal that really has none."], "caution": "Some of these results are doubtful; see the notes after them.", "values": {"formation_energy_eV_per_atom": -2.105, "energy_above_hull_meV_per_atom": 7, "band_gap_eV": 0.82, "gap_is_direct": false, "least_direct_gap_eV": 0.95, "density_g_per_cm3": 5.15, "volume_Å3_per_atom": 29.99, "magnetic_order_without_4f_moments": "ferromagnetic", "kind_of_order_is_decided_in_this_method": false, "net_moment_without_4f_moments_μB_per_formula_unit": 4.0, "band_gap_with_spin_orbit_eV": 1.01, "dimensions_of_bonding": 3, "is_polar": false, "nearest_neighbours_Å": {"Pu–S": 2.71, "Ho–S": 2.73, "Cs–S": 3.48}, "neighbours": {"Cs": "6 S at 3.48 Å", "Ho": "6 S at 2.73 Å [HoS₆ octahedron, angles 85 to 95°]", "Pu": "6 S at 2.71 Å [PuS₆ octahedron, angles 86 to 94°]", "S1": "3 Ho at 2.73 Å and 3 Cs at 3.48 Å", "S2": "1 Pu at 2.71 Å, 2 Ho at 2.73 Å and 2 Cs at 3.48 Å"}, "shortest_distances_of_other_pairs_Å": {"Cs–Cs": 4.0, "Ho–Ho": 4.0, "Ho–Pu": 4.0}, "lowest_mixture_of_other_formulas": [{"formula": "CsHoS2", "space_group": "P6_3/mmc", "share_of_atoms": 0.739, "formation_energy_eV_per_atom": -2.181, "structure_is_from": "the Materials Project"}, {"formula": "Pu3S5", "space_group": "Pnma", "share_of_atoms": 0.123, "formation_energy_eV_per_atom": -2.043, "structure_is_by_analogy": true}, {"formula": "CsPu2S6", "space_group": "Immm", "share_of_atoms": 0.092, "formation_energy_eV_per_atom": -1.545, "structure_is_by_analogy": true}, {"formula": "CsHo3S5", "space_group": "Pnma", "share_of_atoms": 0.046, "formation_energy_eV_per_atom": -2.34, "structure_is_by_analogy": true}], "energy_above_that_mixture_meV_per_atom": 7}, "structure": {"cell": {"a": 7.995, "c": 24.378}, "sites": [["Cs", "9d", 0.5, 0, 0.5], ["Ho", "9e", 0.5, 0, 0], ["Pu", "3a", 0, 0, 0], ["S", "6c", 0, 0, 0.2733], ["S", "18h", 0.165, 0.835, 0.0595]], "relaxed_in": "r²SCAN+rVV10", "before_relaxation": {"source": "a calculated one from the Alexandria database", "space_group": "R-3m", "cell": {"a": 8.084, "c": 24.584}, "sites": [["Cs", "9d", 0.5, 0, 0.5], ["Ho", "9e", 0.5, 0, 0], ["Pu", "3a", 0, 0, 0], ["S", "6c", 0, 0, 0.2737], ["S", "18h", 0.1642, 0.8358, 0.0587]]}}, "notes_on_the_results": {"notes": ["Through its 6 S, Ho shares edges with 4 Ho and 2 Pu. Through its 6 S, Pu shares edges with 6 Ho. That count leaves out Cs.", "The formation energy is relative to bcc Cs, hcp Ho (taken without spin, though weak 5d moments would lower that metal by about 20 meV per atom in r²SCAN with 4f frozen), distorted δ-Pu (not its usual form, antiferromagnetic in r²SCAN+rVV10, unlike the real metal) and orthorhombic S₈.", "The magnetic order is undecided, since the lowest states are too close to rank with confidence.", "The gap depends on the order: in r²SCAN+rVV10 and on the same k-points, another state, with opposed spins and no net moment, has a gap that is 0.13 eV wider.", "The band gap is indirect, from Γ to the zone-boundary point k = (0, 0.5, 1). Both edges of the gap belong to the majority spin. The least direct gap within one spin lies at the zone-boundary point k = (0, 0.5, 1). r²SCAN puts the filled 5f levels of plutonium too high and the empty ones too low, so the real gap may be much wider than r²SCAN's. Here k is in the reciprocal axes of the conventional cell.", "In VASP's r²SCAN, the gap with spin–orbit coupling is 0.92 eV, against 0.73 eV without it. Its band edges weren't searched for again with spin–orbit coupling, so its gap with that may be too wide."]}, "run_times": {"relaxation_and_ground_state": ["The learned potential PET-OMat, first guess at the structure, which DFT may not use (15 atoms): 11 s on 4 vCPUs (AMD EPYC).", "Our DFT code, r²SCAN+rVV10 single point, 4 runs (15 atoms, spin-polarised): from 96 s (25 k-points, light settings) to 2.5 min (25 k-points) on 4 vCPUs (Intel Xeon), summing to 7.7 min.", "Our DFT code, r²SCAN+rVV10 single point, 9 runs (spin-polarised): from 38 s (15 atoms, 108 k-points) to 2.9 min (30 atoms, 48 k-points) on 16 vCPUs (Intel Xeon), summing to 14 min.", "Our DFT code, r²SCAN+rVV10 relaxation, 2 runs (spin-polarised, 5 steps): 3.1 min (15 atoms, 50 k-points) and 5.3 min (30 atoms, 24 k-points) on 16 vCPUs (Intel Xeon).", "Our DFT code, r²SCAN+rVV10 single point with band energies, 2 runs (15 atoms, 84 k-points, spin-polarised): 2.5 min (bands at 20 k-points) and 5.7 min (bands at 87 k-points) on 16 vCPUs (Intel Xeon)."]}}